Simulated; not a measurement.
{"formula": "Rh2HfGa", "space_group": "I4/mmm", "property": "optical response and colour of a metal", "method": {"name": "r²SCAN", "program": "dft", "known_error": "In our tests on 21 metals, its reflectance near 633 nm missed the measured one by 4 percentage points in the median, but by 19 to 28 in copper, TiN and AuAl₂, and in an earlier test by 38 in VN."}, "notes": ["The spectrum is that of independent particles, without local fields or spin–orbit coupling. The free electrons' damping isn't calculated, but taken as 0.1 eV. The transitions between bands are smeared by 0.1 eV, and their lifetimes, which would smooth peaks and dips, are left out.", "A reflectance is a flat surface's at normal incidence, and the colour is that of its mirror reflection in daylight. They and ε are means over polarisations. The film is free-standing and has that mean ε, and the sunlight is AM1.5G. The sphere is far smaller than the wavelength, and a value for a range is a mean over photon energy. The dip is the lowest clear local minimum from 390 to 750 nm, and its place is only rough.", "The lowest plasmon is taken as the first energy at which ε₁ rises through zero with an ε₂ under 2, or under 5 if that zero is sharp. The strongest peak of energy loss can lie far higher. Over 8 eV ε₁ often grazes zero, so the plasmon can be many eV wide, and another zero could have counted. Its energy hasn't been tested against measurement."], "caution": "Some of these results are doubtful; see the notes after them.", "values": {"unscreened_plasma_energy_of_free_electrons_eV": 4.97, "least_unscreened_plasma_energy_over_polarisations_eV": 1.96, "polarisation_of_plasmon_and_onset": "along c", "lowest_plasmon_eV": 15.59, "interband_onset_eV": null, "reflectance_percent": {"450 nm": 47, "550 nm": 45, "633 nm": 49, "650 nm": 51}, "permittivity_at_633_nm": {"ε1": 11, "ε2": 16}, "dip_in_reflectance": {"wavelength_nm": 580, "reflectance_percent": 44}, "interband_ε2": {"0.5 eV": 20, "0.75 eV": 14, "1 eV": 11, "1.25 eV": 13, "1.5 eV": 14, "2 eV": 16, "3 eV": 16, "5 eV": 14}, "colour_CIELAB": {"L*": 73, "a*": 0, "b*": -1, "C*": 1}, "sunlight_absorbed_by_an_opaque_piece_percent": 46, "daylight_through_a_10_nm_film_percent": 23, "width_of_hyperbolic_range_eV": 0.8, "absorption_of_a_small_sphere_in_water_um2_per_um3": {"400 to 700 nm": 13, "700 to 1350 nm": 3.8}, "mean_interband_ε2_from_800_to_2500_nm": 14}, "structure": {"cell": {"a": 4.208, "c": 6.905}, "sites": [["Rh", "4d", 0, 0.5, 0.25], ["Hf", "2a", 0, 0, 0], ["Ga", "2b", 0, 0, 0.5]], "relaxed_in": "r²SCAN", "starting_structure": "a calculated one from the Open Quantum Materials Database"}, "ground_state": {"method": "r²SCAN", "program": "dft", "energy_above_hull_meV_per_atom": 0, "magnetic_order": "none"}, "notes_on_the_results": {"notes": ["The free electrons' plasma energy is 4.97 eV (2.0 across c and 8.2 along c). The plasmon is given for light polarised along c, where the crystal conducts best. That polarisation's ε₁ first rises through zero at 2.07 eV, but with an ε₂ of 5.5 that is too damped to count as a plasmon. The lowest zero that is sharp, or has little loss, is the plasmon at 15.59 eV.", "Up to 8 eV, the mean ε₂ of the transitions between bands has local peaks of 20 at 2.4 eV and 15 at 4.8 eV. For light polarised along c, the ε₂ of the transitions between bands is already over 1 at 0.3 eV, the lowest energy that is looked at, so no onset is given. A clear window, in which it stays under 1 just above the plasmon, is looked for only where the plasmon lies under 5 eV.", "At 633 nm, by axis, ε is 17 + 21i across c and −2.8 + 5.6i along c. Depending on the polarisation, it reflects 50% across c and 47% along c, a contrast of 3 points.", "Between 0.5 and 5 eV, a small sphere of it in water absorbs with its most prominent peak at 1.96 eV, where its cross-section for each volume is 16 μm² per μm³ and ε is −2.8 + 5.6i for the polarisation that absorbs most. By 5 eV that cross-section has risen further, to 34. The sphere's plasmon needs ε₁ near −3.5 and a small ε₂.", "From 0.92 eV to 1.72 eV the crystal is hyperbolic: ε₁ is negative for one polarisation and positive for another, and in both larger in size than ε₂. The loss matters least at 1.20 eV, where ε is 19 + 16i across c and −29 + 8.3i along c. Its lower end is set by the positive ε₁, and just beyond it ε is 17 + 17i across c. Its upper end is set by the positive ε₁, and just beyond it ε is 19 + 19i across c.", "Its free electrons move almost only along one direction. Such a metal often opens a gap by a Peierls distortion, which needs a larger cell or less symmetry than the relaxation allows.", "The remaining notes are on the crystal's structure and ground state.", "Learned potentials relaxed some other structures of this formula and put them higher, and DFT didn't calculate them, so one may still be lower."]}, "run_times": {"this_property": ["r²SCAN single point with independent-particle optics (4 atoms, 10×10×10 k-mesh, 35 empty bands, k·p interpolation between the k-points): 5.3 min on 4 vCPUs (AMD EPYC)."]}}